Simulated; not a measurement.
{"material": "amorphous Ca₀.₈Ge₀.₂O₁.₂ on SiGe", "family": "amorphous insulators on silicon, germanium and other cubic channels", "design": {"channel": "SiGe", "host": "Ca", "guest": "Ge", "share": 0.2, "nitrogen": 0}, "what": "one cell of amorphous Ca₀.₈Ge₀.₂O₁.₂", "formula": "Ca40Ge10O60", "method": "Quenched from the melt with the learned potential PET-MAD, which also gave the vibrations, and relaxed with its cell in r²SCAN (our DFT code). The gap with vibrations is from one snapshot, so its difference from the gap at rest is noisy. A gap is at Γ. It passes over one filled level for every 20 anions, and up to as many empty ones that are spread over fewer than ten atoms. Our DFT code is version 0.2.0, and VASP is version 6.6.1, in our patched build r10. PET-MAD gives forces in two ways, as the gradient of its energy and by a quicker direct prediction, which needn't agree with it. This cell was quenched with the gradient, and the glasses in the method's own check against measurements with the direct forces. The optical permittivity is from r²SCAN in VASP.", "check_against_measurements": {"summary": "This method failed its check, against internal photoemission from one group on 12 channels and photoemission from seven groups on silicon. Between channels, a change in the insulator's conduction edge over the channel's valence edge was 0.68 eV off (root mean square), where 0.5 was allowed and predicting no change gives 0.70. A change of insulator was 0.69 eV off for electrons, against 0.64, and 0.87 for holes, against 0.92. Without silica, both were about twice as far off as predicting no change. Against internal photoemission, the conduction edges of insulators other than silica lay 0.5 eV too low on silicon, on average, and 0.5 eV too high on germanium. Barriers for holes were 0.7 eV too high on average, and Al₂O₃'s and HfO₂'s on silicon 0.9 to 2.3 eV too high. Nine of the alloy channels weren't compared, SiGe among them. The channel's gap, which the barrier for electrons subtracts, is unchecked, as are the density, the permittivity and the bonds.", "properties": {}}, "caveats": ["By our own rule, a cell is partly crystallised if its cations' strongest Bragg peak is over half a perfect crystal's. Glassy ones have 0.15 to 0.4 of it, and some lie between.", "The hybrid's gaps of these glasses can miss those of real films by about 2 eV either way. Silica's is 9.9 eV against a measured 8.9 (Afanas'ev and Stesmans, 2000)."], "quench_ps": 13.8, "partly_crystallised": false, "density_g_cm3": 3.142, "optical_permittivity_zz": 3.039, "gap_ev": {"r2scan": 3.244, "hse06": 4.217, "dielectric_dependent_pbe0": 5.644, "dielectric_dependent_pbe0_with_vibrations": 5.517}, "cations": {"Ca": {"anions_around": 5.35, "median_bond_angstrom": 2.349}, "Ge": {"anions_around": 4.2, "median_bond_angstrom": 1.768}}, "largest_force_left_ev_angstrom": 0.048, "structure_from_learned_potential": {"lattice_angstrom": [[12.023, 0.0, 0.0], [0.0, 12.023, 0.0], [0.0, 0.0, 12.023]], "sites_fractional": [["O", 0.9324, 0.7481, 0.2843], ["Ca", 0.2815, 0.4076, 0.1327], ["O", 0.8193, 0.6482, 0.1047], ["O", 0.9091, 0.5835, 0.5856], ["Ca", 0.8794, 0.3636, 0.8402], ["O", 0.3448, 0.2037, 0.3619], ["Ca", 0.0936, 0.652, 0.2478], ["O", 0.0284, 0.3968, 0.7208], ["O", 0.6113, 0.8579, 0.9688], ["Ca", 0.1466, 0.6728, 0.9939], ["O", 0.4229, 0.7918, 0.7602], ["Ca", 0.6317, 0.7456, 0.1176], ["O", 0.5333, 0.5938, 0.0558], ["Ca", 0.9552, 0.1246, 0.41], ["O", 0.2526, 0.5812, 0.8642], ["O", 0.0747, 0.09, 0.6504], ["O", 0.6638, 0.0643, 0.6112], ["Ca", 0.5761, 0.7553, 0.391], ["Ca", 0.1101, 0.9428, 0.5209], ["O", 0.7412, 0.7005, 0.4722], ["Ge", 0.5877, 0.9789, 0.52], ["Ca", 0.3332, 0.0087, 0.3705], ["Ca", 0.432, 0.6597, 0.914], ["Ge", 0.0996, 0.9959, 0.7601], ["Ca", 0.8244, 0.8557, 0.3964], ["O", 0.804, 0.1726, 0.2872], ["O", 0.0517, 0.3814, 0.4903], ["O", 0.7537, 0.4832, 0.9084], ["Ca", 0.1691, 0.1975, 0.2565], ["Ca", 0.6803, 0.0479, 0.2262], ["O", 0.2744, 0.6161, 0.611], ["O", 0.9957, 0.3117, 0.9804], ["Ca", 0.4638, 0.5876, 0.225], ["O", 0.7378, 0.7014, 0.7226], ["O", 0.5281, 0.1689, 0.2145], ["Ca", 0.3398, 0.4577, 0.7344], ["O", 0.4813, 0.2901, 0.7342], ["Ca", 0.6299, 0.4434, 0.7667], ["O", 0.9255, 0.9605, 0.4955], ["Ca", 0.6252, 0.1542, 0.7942], ["O", 0.975, 0.5049, 0.277], ["Ca", 0.6045, 0.4795, 0.4203], ["Ca", 0.4042, 0.1107, 0.0785], ["O", 0.3186, 0.9675, 0.1762], ["O", 0.9888, 0.2895, 0.2947], ["Ge", 0.7306, 0.9438, 0.9606], ["O", 0.4881, 0.5552, 0.767], ["Ca", 0.1358, 0.2666, 0.6365], ["Ca", 0.8373, 0.6551, 0.8925], ["O", 0.8731, 0.2045, 0.5466], ["O", 0.2873, 0.3602, 0.5826], ["O", 0.472, 0.787, 0.2279], ["O", 0.136, 0.0452, 0.3622], ["Ca", 0.3123, 0.4494, 0.4302], ["Ge", 0.3731, 0.2106, 0.803], ["O", 0.0243, 0.8031, 0.097], ["O", 0.1955, 0.3773, 0.2944], ["O", 0.8097, 0.3665, 0.1576], ["O", 0.5446, 0.2964, 0.4325], ["O", 0.3226, 0.124, 0.6967], ["O", 0.2613, 0.2998, 0.8442], ["O", 0.7202, 0.9911, 0.8221], ["Ge", 0.3414, 0.8218, 0.1677], ["Ca", 0.4081, 0.2224, 0.5561], ["Ge", 0.4676, 0.2628, 0.3084], ["O", 0.4537, 0.1387, 0.9013], ["Ca", 0.611, 0.8398, 0.7663], ["Ca", 0.1436, 0.1902, 0.976], ["Ca", 0.6847, 0.4904, 0.0786], ["O", 0.7541, 0.0626, 0.0439], ["O", 0.9976, 0.577, 0.9212], ["O", 0.64, 0.601, 0.2744], ["Ge", 0.0725, 0.4279, 0.3539], ["O", 0.8393, 0.8435, 0.9869], ["O", 0.9644, 0.9513, 0.7931], ["Ca", 0.2485, 0.7282, 0.7499], ["Ca", 0.8862, 0.3877, 0.578], ["Ca", 0.4723, 0.6634, 0.6254], ["Ca", 0.095, 0.539, 0.5912], ["O", 0.4508, 0.6075, 0.4303], ["O", 0.6857, 0.5083, 0.5919], ["O", 0.4391, 0.4011, 0.2584], ["Ge", 0.8406, 0.3165, 0.2917], ["O", 0.2359, 0.774, 0.2607], ["O", 0.5556, 0.846, 0.5756], ["O", 0.154, 0.0298, 0.8899], ["O", 0.2692, 0.2297, 0.1024], ["O", 0.1766, 0.8891, 0.6975], ["Ca", 0.2819, 0.7066, 0.441], ["Ca", 0.1178, 0.9376, 0.2115], ["Ca", 0.9981, 0.9503, 0.9752], ["Ca", 0.12, 0.4454, 0.8779], ["O", 0.1483, 0.5328, 0.1061], ["O", 0.7678, 0.8644, 0.2009], ["O", 0.0425, 0.0797, 0.1106], ["O", 0.2855, 0.8786, 0.4912], ["O", 0.6502, 0.9478, 0.3912], ["O", 0.7832, 0.3969, 0.3983], ["Ca", 0.894, 0.1904, 0.0959], ["Ca", 0.866, 0.0448, 0.6557], ["O", 0.7399, 0.2874, 0.731], ["O", 0.4601, 0.0456, 0.5059], ["Ca", 0.9642, 0.4758, 0.0836], ["Ca", 0.6987, 0.2375, 0.5414], ["Ca", 0.362, 0.9412, 0.6492], ["Ca", 0.8215, 0.5942, 0.3243], ["Ge", 0.8801, 0.7808, 0.1432], ["Ge", 0.7721, 0.6305, 0.5995], ["O", 0.1526, 0.5622, 0.4043], ["O", 0.3172, 0.7615, 0.0391]]}, "structure_after_r2scan": {"lattice_angstrom": [[12.035, 0.096, -0.109], [0.096, 11.876, -0.138], [-0.109, -0.138, 12.166]], "sites_fractional": [["O", 0.9355, 0.7507, 0.2839], ["Ca", 0.2834, 0.4013, 0.1311], ["O", 0.8197, 0.6473, 0.1065], ["O", 0.9182, 0.5894, 0.5847], ["Ca", 0.883, 0.3614, 0.8345], ["O", 0.3438, 0.2101, 0.3682], ["Ca", 0.0945, 0.6487, 0.2456], ["O", 0.0311, 0.397, 0.7171], ["O", 0.6058, 0.8555, 0.9754], ["Ca", 0.1491, 0.6718, 0.9961], ["O", 0.4211, 0.7968, 0.7611], ["Ca", 0.6294, 0.7466, 0.1239], ["O", 0.5326, 0.5928, 0.0564], ["Ca", 0.9528, 0.1298, 0.4094], ["O", 0.2531, 0.584, 0.8626], ["O", 0.0684, 0.093, 0.6538], ["O", 0.6636, 0.0668, 0.6155], ["Ca", 0.573, 0.7554, 0.3943], ["Ca", 0.109, 0.9464, 0.5181], ["O", 0.7393, 0.6929, 0.4736], ["Ge", 0.5877, 0.9797, 0.524], ["Ca", 0.3319, 0.0115, 0.3718], ["Ca", 0.4346, 0.6656, 0.9162], ["Ge", 0.0942, 0.9941, 0.7579], ["Ca", 0.8239, 0.8532, 0.3993], ["O", 0.8055, 0.1751, 0.2816], ["O", 0.0566, 0.3768, 0.4839], ["O", 0.7588, 0.4853, 0.9079], ["Ca", 0.1675, 0.1939, 0.2509], ["Ca", 0.6811, 0.0475, 0.2317], ["O", 0.2769, 0.6228, 0.6119], ["O", 0.9948, 0.3085, 0.9764], ["Ca", 0.4653, 0.5855, 0.2237], ["O", 0.7393, 0.6954, 0.722], ["O", 0.5228, 0.1603, 0.2213], ["Ca", 0.3437, 0.4606, 0.7376], ["O", 0.4793, 0.2912, 0.738], ["Ca", 0.6359, 0.4477, 0.768], ["O", 0.925, 0.965, 0.4922], ["Ca", 0.6232, 0.1516, 0.8016], ["O", 0.9776, 0.5046, 0.2718], ["Ca", 0.6113, 0.4826, 0.4194], ["Ca", 0.4049, 0.1006, 0.0762], ["O", 0.3123, 0.9684, 0.1803], ["O", 0.9901, 0.2879, 0.2904], ["Ge", 0.7233, 0.9423, 0.9666], ["O", 0.4921, 0.5603, 0.7667], ["Ca", 0.1428, 0.2644, 0.6395], ["Ca", 0.8384, 0.6567, 0.8929], ["O", 0.8659, 0.2098, 0.5444], ["O", 0.2859, 0.3672, 0.5843], ["O", 0.4707, 0.7881, 0.2307], ["O", 0.1336, 0.0481, 0.3624], ["Ca", 0.3144, 0.4416, 0.4256], ["Ge", 0.372, 0.2118, 0.8031], ["O", 0.0227, 0.8013, 0.0975], ["O", 0.1958, 0.376, 0.2879], ["O", 0.8111, 0.3671, 0.1523], ["O", 0.5446, 0.3001, 0.4361], ["O", 0.3174, 0.1295, 0.6931], ["O", 0.2607, 0.3026, 0.8454], ["O", 0.713, 0.9854, 0.8296], ["Ge", 0.3394, 0.8214, 0.1703], ["Ca", 0.4091, 0.2262, 0.5595], ["Ge", 0.4673, 0.2609, 0.3129], ["O", 0.4505, 0.1375, 0.9005], ["Ca", 0.6102, 0.8354, 0.7674], ["Ca", 0.1425, 0.1861, 0.9748], ["Ca", 0.689, 0.4936, 0.0742], ["O", 0.7447, 0.0635, 0.0494], ["O", 0.9987, 0.5786, 0.9226], ["O", 0.64, 0.6044, 0.2731], ["Ge", 0.074, 0.4259, 0.3502], ["O", 0.8361, 0.8431, 0.9909], ["O", 0.9597, 0.9512, 0.7892], ["Ca", 0.2469, 0.7333, 0.7529], ["Ca", 0.8938, 0.3926, 0.5686], ["Ca", 0.4663, 0.6661, 0.6257], ["Ca", 0.1044, 0.5349, 0.5883], ["O", 0.4522, 0.6075, 0.4304], ["O", 0.7025, 0.4952, 0.593], ["O", 0.4393, 0.3981, 0.2586], ["Ge", 0.8428, 0.3193, 0.2852], ["O", 0.2371, 0.7692, 0.2592], ["O", 0.5547, 0.8471, 0.5792], ["O", 0.1516, 0.0229, 0.8876], ["O", 0.2702, 0.2218, 0.101], ["O", 0.1735, 0.8899, 0.6899], ["Ca", 0.2805, 0.7051, 0.4413], ["Ca", 0.1136, 0.9355, 0.2128], ["Ca", 0.9957, 0.946, 0.9711], ["Ca", 0.1213, 0.4464, 0.8759], ["O", 0.1504, 0.5285, 0.1016], ["O", 0.7678, 0.8661, 0.2036], ["O", 0.042, 0.0771, 0.1065], ["O", 0.2855, 0.8811, 0.4881], ["O", 0.6492, 0.9455, 0.3969], ["O", 0.7891, 0.4062, 0.3892], ["Ca", 0.8907, 0.1888, 0.0919], ["Ca", 0.8658, 0.0509, 0.6513], ["O", 0.7374, 0.2801, 0.7427], ["O", 0.4594, 0.0475, 0.5088], ["Ca", 0.9649, 0.4751, 0.0786], ["Ca", 0.6934, 0.2459, 0.5579], ["Ca", 0.361, 0.943, 0.6471], ["Ca", 0.823, 0.5952, 0.3177], ["Ge", 0.8798, 0.782, 0.144], ["Ge", 0.7782, 0.6267, 0.5991], ["O", 0.1543, 0.5605, 0.4036], ["O", 0.3172, 0.7621, 0.0407]]}, "run_times": ["r²SCAN and HSE06 on the channel's crystal in our DFT code (8 atoms): 40 s on 16 vCPUs (AMD EPYC).", "melt and quench of the insulator on the channel with PET-MAD, 10 runs (236 atoms): 780 to 1,781 s each on 16 vCPUs (AMD EPYC, Intel Xeon).", "r²SCAN relaxation of the stack in our DFT code, 10 runs (236 atoms): 218 to 435 s each on 16 vCPUs (AMD EPYC, Intel Xeon).", "melt, quench and vibrations of the glass with PET-MAD, on its energy's gradient, 6 runs (110 atoms): 3,558 to 3,874 s each on 4 vCPUs (AMD EPYC).", "r²SCAN relaxation of the glass in our DFT code, 6 runs (110 atoms): 79 to 271 s each on 16 vCPUs (AMD EPYC).", "levels of the glass in our DFT code, once with HSE06 and twice with dielectric-dependent PBE0, 6 runs (110 atoms): 296 to 1,236 s each on 16 vCPUs (AMD EPYC, Intel Xeon)."]}